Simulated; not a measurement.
{"formula": "In2GeF6", "space_group": "P-3m1", "property": "refractive index and optical absorption", "method": {"name": "r²SCAN by independent particles, moved to HSE06's gap, without excitons, local fields, phonons or spin–orbit coupling", "program": "dft", "known_error": "In our tests on 54 crystals with direct gaps over 1.2 eV, it missed the refractive index measured below the gap by 3% on average, while Abbe numbers were about a quarter too high, and absorption near the edge was often only half the measured."}, "notes": ["The onsets rest on HSE06's gap, which is too narrow in such halides, and leave out excitons, which lower a real edge and so take back part of that error. In our tests on five, that gap lay from 1.5 eV under the measured edge of absorption to 0.3 above it.", "Coordinates of k are in the reciprocal axes of the conventional cell.", "The remaining notes are on the crystal's structure and ground state.", "The gap of a halide in r²SCAN is typically 25 to 35% too narrow, by our tests."], "values": {"refractive_index_at_long_wavelengths": 1.81, "electronic_permittivity": 3.27, "refractive_index_at_589_nm": 1.86, "refractive_index_at_589_nm_by_polarisation": {"across c": 1.87, "along c": 1.84}, "birefringence_at_long_wavelengths": 0.028, "birefringence_at_589_nm": 0.033, "abbe_number": 20, "onset_of_direct_absorption_at_1_per_μm_eV": 4.67, "onset_above_band_gap_eV": 0.16, "onset_of_direct_absorption_at_10_per_μm_eV": 4.86, "direct_absorption_at_589_nm_per_μm": 0, "efficiency_of_an_ideal_solar_cell_0.5_μm_thick_by_direct_absorption_percent": 0.0}, "structure": {"cell": {"a": 5.814, "c": 4.88}, "sites": [["In", "2d", "1/3", "2/3", 0.3021], ["Ge", "1a", 0, 0, 0], ["F", "6i", 0.1482, 0.8518, 0.7907]], "relaxed_in": "r²SCAN", "starting_structure": "a guess, made by putting other elements into another crystal's structure, and relaxing or resizing it with learned potentials"}, "ground_state": {"method": "r²SCAN", "program": "dft", "energy_above_hull_meV_per_atom": 163, "magnetic_order": "none"}, "notes_on_the_results": {"notes": ["Every transition is moved up by 0.65 eV, which makes the least direct gap 4.67 eV, as in HSE06. The band gap in HSE06 is 4.51 eV, and without phonons nothing is absorbed between the two.", "The transition across r²SCAN's least direct gap, at a point near k = (0.31, 0.31, 0), is allowed: its Kane energy 2|p|²/m is 2.24 eV, as a mean over polarisations (3.4 across c and 0.00 along c). Another strong transition lies only 0.12 eV higher, and isn't counted.", "Some polarisation reaches 1 per μm at 4.67 eV, and at 4.95 eV all of them do, a spread of 0.28 eV. By axis, it is first reached at 4.67 eV across c and 4.95 eV along c.", "Up to 12 eV, the mean ε₂, smoothed by 0.1 eV, has peaks of 6.8 at 5.4 eV, 5.9 at 6.0 eV, 3.7 at 8.4 eV and 1.1 at 10.9 eV."]}, "run_times": {"this_property": ["HSE06 single point with band energies (9 atoms, 48 k-points, bands at 4 k-points): 13 s on 16 vCPUs (AMD EPYC).", "r²SCAN single point with independent-particle optics (9 atoms, 150 k-points, 71 bands, k·p interpolation between the k-points): 28 s on 4 vCPUs (AMD EPYC).", "r²SCAN single point with independent-particle optics (9 atoms, 150 k-points, 1 k-point for the optics, 18 empty bands): 9 s on 4 vCPUs (AMD EPYC).", "Together these used 5.9 vCPU-minutes."]}}